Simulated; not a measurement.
{"step": "Al(CH3)2Cl* → Al(CH3)Cl* + CH3*", "covered_by": "(Cp)*, 6 in the cell, or 3.0 a nm²", "abbreviations": {"Cp": "cyclopentadienyl, C5H5"}, "face": "Al₃Sc(111)", "about": "Part of a network of reactions for the thermal atomic layer deposition of Al3Sc on itself. The slab was cut from the crystal at rev-vdW-DF2's lattice (a = 4.094 Å), and is 7.3 Å thick, with its lowest 50% of atoms held and Al and Sc outermost. In rev-vdW-DF2 it had the lowest surface energy of 9 endings of 5 low-index faces that aren't polar, each in its smallest cell, at chemical potentials midway between those of the film's equilibria with its two neighbouring solids. In rev-vdW-DF2's tests of this slab with Cl, CO and an adatom, a finer k-mesh than the energies' moved an energy of adsorption by up to 0.03 eV (2.3%), a wider cell (where the site was the same) by 0.04 eV (2.8%), and more held layers by 0.11 eV (7.6%), where the percentages are of those energies' mean size.", "method": "Plane-wave PAW DFT in our DFT code. rev-vdW-DF2 made the structures and vibrations, from starts that learned potentials proposed, and r²SCAN+rVV10, optB88-vdW and RPBE are single points on those structures. optB88-vdW is close kin to rev-vdW-DF2, so their agreement shows little. RPBE has no dispersion, so it binds large fragments too weakly, to the slab and to each other. A star marks what is adsorbed. Energies are electronic, with no zero-point energy unless they say so. PET-MAD ran with D3 dispersion. The slab is Al84Sc28, with its lowest 56 atoms held, in a cell of 2.03 nm² by 25 Å, with a dipole correction. Its k-mesh is 2×2 shifted for structures and 2×2 shifted for energies, which are extrapolated from a Gaussian smearing of 0.2 eV. Each energy had a search for lower electronic states. rev-vdW-DF2's also tested for a magnet, and the other methods have spin only where it found one. In a bond or a structure the slab's atoms are marked (s) and the layer's (l), and z is from the slab's highest atom under the layer alone. Atoms count as bonded within 1.22 times the sum of their covalent radii plus 0.1 Å, and hollows of different stacking aren't told apart. Wavenumbers are with the slab held still, so by the reduced mass the stretch of a bond to one of its atoms is too low, by up to about half where that atom is much the lighter. The layer is held still too, so the stretch of a heavy atom's bond to one of its light atoms can be several times too low. The layer's copies are spectators, and whatever the equation names is added to them. Every structure has that same count, which stay whole on the slab but are arranged anew, and its energy is taken against the layer alone, as its own search arranged it, which needn't be the lowest way. What is added can squeeze the spectators into the rest of a small cell, which can cost more than on a wide face at this coverage. Only a metal atom that is added, bare or in a complex, may bond to spectators, and not if one of its ligands is their like. Any other bond to one counts as another species, and so as another step. Whether such a layer would form, or last at a process's temperature, isn't tested here. Each reactant and product is at its lowest found, in a cell of its own with the whole layer. But Al(CH3)2Cl* was sought by landing the free molecule, so a lower form may lie behind a barrier. A path may pass through such a form, and the values still count from the given one.", "the_layer_alone_in_rev-vdW-DF2": {"copies_by_their_bonds": {"C to 1 Sc (×5)": 6}, "it_rebuilds_the_face": "It moves atoms of the slab by up to about 1.3 Å."}, "search": "The learned potential PET-MAD began 18 scans and 40 guesses with the bonds half made, tried tops in 112 further arrangements of the spectators, and refined the lowest. DFT tried 3 of its lowest paths, and a lower one may exist. Moves between sites, of the spectators too, are taken to be faster than the step.", "known_errors": ["Against 15 barriers of small molecules on Ru, Rh, Ir and NiAl, derived from measurements (three are those of functionals that match molecular beams, one of them RPBE), the mean absolute error was 0.41 eV (46% of the mean size) in rev-vdW-DF2, 0.50 (55%) in r²SCAN+rVV10, 0.35 (39%) in optB88-vdW and 0.16 (18%) in RPBE. On average rev-vdW-DF2 put the 7 from the gas 0.56 eV (77%) too low, the 5 splittings on the surface 0.29 eV (31%) too low and the 3 recombinations 0.28 eV (22%) too high. In rev-vdW-DF2, 29 differences between them of over 0.2 eV (0.87 on average) were 58% off, and 86% had the right sign. So rev-vdW-DF2 missed our pass mark (0.2 eV and 25%, with differences under 50% off and 85% right in sign). RPBE met it. Trends between faces are barely tested. No measured case had a halogen, a precursor or a large ligand, or was on Mo or a silicide.", "In all 26 whole reactions that were checked against tabulated enthalpies (of metal halides, carbonyls and RuO₄), all four methods put the way from the gaseous precursor to the film too far uphill, by a mean 1.6 to 1.9 eV a molecule (47% to 57% of the mean size). Their spread doesn't show this error, and how it's shared among the steps is unknown.", "That check is of clean faces. Among spectators only two values were checked, water's binding among O on Ru and CO's barrier to burning among O on Rh (with 0.44 of a layer, against the measured 0.5), and the mean absolute error was 0.18 eV (20% of the mean size) in rev-vdW-DF2, 0.33 (37%) in r²SCAN+rVV10, 0.18 (21%) in optB88-vdW and 0.27 (30%) in RPBE. These are too few for a pass.", "A lower arrangement may exist. A fragment that is no step's reactant has seldom had such a start.", "Of 161 random states and tops on covered faces, a search twice as long from another seed found one lower by over 0.1 eV for 29 (18%), by 1.12 eV at most, and only a higher one for 25. It found one for 1 of the 2 that had none.", "In 14 random cases with no spin in the narrower cells, VASP's r²SCAN+rVV10 gave the saddles' heights over their two ends within 0.008 eV of this program's on average (1.0% of their mean size), and 0.04 eV at worst."], "outcome": "The top is a saddle that was converged on DFT's forces, with a negative curvature along its mode. DFT relaxations from its two sides gave the structures before and after it. Those could stop at 0.05 eV/Å, so either may be a shelf and no true minimum.", "top_above_the_reactants_eV": {"covered": {"rev-vdW-DF2": 0.86, "r²SCAN+rVV10": 0.84, "optB88-vdW": 0.96, "RPBE": 1.13, "range": "0.29 eV, 31% of their mean size (0.12 eV without RPBE)"}, "clean": {"rev-vdW-DF2": 0.44, "r²SCAN+rVV10": 0.39, "optB88-vdW": 0.5, "RPBE": 0.58}}, "top_above_the_free_molecule_eV": {"covered": {"rev-vdW-DF2": -0.03, "r²SCAN+rVV10": -0.09, "optB88-vdW": -0.11, "RPBE": 1.5, "range": "1.61 eV, 372% of their mean size (0.08 eV without RPBE)", "signs": "differ, but only by RPBE's"}, "clean": {"rev-vdW-DF2": -0.99, "r²SCAN+rVV10": -1.11, "optB88-vdW": -0.98, "RPBE": -0.01}}, "rise_of_the_top_from_the_clean_face_eV": {"rev-vdW-DF2": 0.95, "r²SCAN+rVV10": 1.01, "optB88-vdW": 0.87, "RPBE": 1.52, "range": "0.65 eV, 60% of their mean size (0.14 eV without RPBE)", "signs": "agree"}, "rates": {"about": "By transition-state theory, at kT/h over the highest in free energy of the top and the two sides, with no tunnelling, diffusion or count of equivalent paths. Where two fragments meet, a constant is per site, and is to be multiplied by both coverages. The adsorbate's atoms vibrate harmonically on a rigid slab, with imaginary modes and those under 50 cm⁻¹ raised to that, which understates the entropy of what is loosely bound. They leave out the layer's own vibrations and the entropy of its arrangements. The products apart have no energy here, so no rise to them is counted.", "°C": [200, 300, 400], "forward": {"rev-vdW-DF2_zero_point_change_to_the_top_eV": -0.02, "rev-vdW-DF2_prefactor_over_the_top_at_300_°C_per_s": "9.6e+11", "log10_rate_constant_per_s": {"rev-vdW-DF2": [3.1, 4.6, 5.7], "r²SCAN+rVV10": [3.3, 4.8, 5.9], "optB88-vdW": [1.9, 3.7, 4.9], "RPBE": [0.2, 2.2, 3.7], "range": [3.1, 2.6, 2.2], "range_without_RPBE": [1.4, 1.1, 1.0]}}, "from_the_gas": {"about": "Of an ideal gas that is trapped at every collision, and then either leaves or takes this step, on 15 sites a nm². It assumes a free way to where the path begins, which may be a ready hole in the layer, so the real chance may be orders of magnitude lower.", "collisions_per_site_and_s_at_10_Pa": [8400.0, 7600.0, 7000.0], "log10_chance_per_collision_if_the_way_in_is_free": {"rev-vdW-DF2": [-6.7, -6.6, -6.5], "r²SCAN+rVV10": [-6.0, -6.1, -6.0], "optB88-vdW": [-5.9, -5.9, -5.9], "RPBE": [-23.0, -20.1, -18.0], "range": [17.1, 14.2, 12.1], "range_without_RPBE": [0.8, 0.7, 0.6]}}}, "in_rev-vdW-DF2": {"apart": {"Al(CH3)2Cl*": "Al to 1 Al and 1 Sc; Cl to 1 Sc", "CH3*": "C to 1 Al and 1 Sc; H to 1 Sc"}, "along_the_path": {"before": {"eV_against_the_top_on_the_structures_mesh": -0.8, "parting_Al1–C2_Å": 1.98, "bonded": "Al to 1 Al and 1 Sc; Cl to 1 Sc"}, "top": {"eV_against_the_top_on_the_structures_mesh": 0.0, "parting_Al1–C2_Å": 2.52, "bonded": "Al to 1 Al and 1 Sc; C to 1 Al and 1 Sc; Cl to 1 Sc"}, "after": {"eV_against_the_top_on_the_structures_mesh": -0.44, "parting_Al1–C2_Å": 3.56, "bonded": "Al to 2 Al and 1 Sc; C to 1 Al and 1 Sc; Cl to 1 Sc"}}, "at_the_top": {"bonds_to_the_slab_Å": {"Al1–Al(s)": [2.64], "Al1–Sc(s)": [2.9], "C2–Al(s)": [2.15], "C2–Sc(s)": [2.74], "Cl10–Sc(s)": [2.84]}, "own_bonds_Å": {"Al1–C2": 2.52, "Al1–C6": 1.98, "Al1–Cl10": 2.27}, "bader_charge_e": -1.19, "bader_charges_e": {"Al1": 1.14, "C2": -0.81, "C6": -0.71, "Cl10": -0.83}, "work_function_eV": {"the_layer_alone": 4.02, "with_it": 4.05}, "wavenumbers_cm-1": "62i 73 96 116 129 173 196 221 233 242 316 346 418 531 572 606 637 682 1182 1203 1344 1397 1405 1423 2840 2914 2933 2955 2998 3035", "to_the_nearest_spectators_Å": ["H4–H(l) 2.04", "H3–H(l) 2.12", "Cl10–H(l) 2.70"], "structure_Å": "Al1 0.00 0.00 1.14; C2 1.86 -1.66 0.72; H3 2.63 -0.90 0.90; H4 2.41 -2.61 0.77; H5 1.24 -1.72 1.65; C6 -0.54 -0.40 2.99; H7 0.38 -0.49 3.59; H8 -1.11 0.45 3.41; H9 -1.15 -1.31 3.14; Cl10 1.73 1.41 1.52; Sc(s) 1.79 0.37 -1.12; Al(s) -1.09 -0.49 -1.22; Al(s) 1.17 -2.45 -1.15; H(l) 2.15 -4.27 1.93; H(l) 4.30 -2.01 1.60; H(l) 3.43 3.50 1.28"}}, "notes": ["Some of the clean face's values are from a cell of another width.", "In RPBE the reactant lies above the free molecule at this structure, so barriers and rates from that state mean little there."], "doubts": ["The barrier to getting through the layer from the gas has no estimate here, and may be what limits this step.", "Some of these results are doubtful; see the notes after them."], "notes_on_the_results": {"doubts": ["Al(CH3)2Cl*, with the layer, moves an atom of the slab by about 1.34 Å, so it doesn't simply lie on the face as that was cut.", "In rev-vdW-DF2 2 of 5 starts of Al(CH3)2Cl* on the clean face didn't stay as they were. The lowest of those became Al(CH3)2* + Cl*, 0.12 eV below the given state, which may be short-lived.", "CH3*, with the layer, moves an atom of the slab by about 1.33 Å, so it doesn't simply lie on the face as that was cut.", "The top, with the layer, moves an atom of the slab by about 1.4 Å, so it doesn't simply lie on the face as that was cut."]}, "run_times": ["a search for a fragment's layers with the learned potential PET-MAD (192 atoms): 4,096 s on 16 vCPUs (AMD EPYC).", "anneals by molecular dynamics, and relaxations with a learned potential, and not DFT (172 atoms): 144 s on one shared H100.", "relaxations with a learned potential, and not DFT (172 atoms): 4 s on one shared H100.", "rev-vdW-DF2 relaxation of a slab in our DFT code, 5 runs (172 atoms): 231 to 476 s each on 16 vCPUs (AMD EPYC, Intel Xeon).", "rev-vdW-DF2 single point on a slab in our DFT code, with a search for lower electronic states, 3 runs (172 to 182 atoms): 57 to 163 s each on 16 vCPUs (AMD EPYC, Intel Xeon).", "a search for a fragment's poses with the learned potential PET-MAD (122 atoms): 1,122 s on 16 vCPUs (AMD EPYC).", "a search for a step's saddles with the learned potential PET-MAD, 2 runs (122 to 182 atoms): 1,119 to 3,665 s each on 16 vCPUs (Intel Xeon).", "a search for a fragment's poses among spectators with the learned potential PET-MAD (182 atoms): 4,898 s on 16 vCPUs (Intel Xeon).", "rev-vdW-DF2 search for a saddle and its ends in our DFT code, with the learned potential PET-MAD choosing the steps (182 atoms): 3,531 s on 16 vCPUs (Intel Xeon).", "r²SCAN+rVV10 single point on a slab in our DFT code, with a search for lower electronic states, 2 runs (172 to 182 atoms): 101 to 192 s each on 16 vCPUs (AMD EPYC, Intel Xeon).", "optB88-vdW single point on a slab in our DFT code, with a search for lower electronic states, 2 runs (172 to 182 atoms): 57 to 87 s each on 16 vCPUs (AMD EPYC, Intel Xeon).", "RPBE single point on a slab in our DFT code, with a search for lower electronic states, 2 runs (172 to 182 atoms): 45 to 67 s each on 16 vCPUs (AMD EPYC, Intel Xeon).", "rev-vdW-DF2 force constants of an adsorbate by finite differences in our DFT code, 2 runs (182 atoms): 703 to 1,160 s each on 16 vCPUs (AMD EPYC, Intel Xeon)."]}